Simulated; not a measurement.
{"material": "amorphous SiO₂/largely crystalline HfO₂ with an oxide layer of 50% Dy and 50% Ta", "family": "dipole layers between amorphous silica and largely crystalline hafnia", "design": {"dopant": "Ta", "codopant": "Dy", "share": 50}, "added_cations_1e14_per_cm2": {"Dy": 3.63, "Ta": 3.63}, "method": "Learned potentials made this structure. NEP89 quenched the two films, and PET-MAD relaxed them, and then, with every mass set to 25 u, melted the middle of the stack at 5000 K, held it at 3200 K for 4.5 ps, cooled it to 1400 K in 9 ps and then to 100 K, and relaxed it. r²SCAN in our DFT code at 500 eV (PAW, Γ point, dipole correction) then relaxed it for up to 12 steps, towards 0.12 eV/Å. Atoms tagged 0 stayed where the potentials put them, and those tagged 2 moved as one body. The undoped stacks' and crystalline oxides' values were calculated beforehand in our DFT code, with the same PAW files. A threshold shift is the vacuum step of a blank, which is the same stack with a layer of HfO₂, less this stack's. The learned potential is poor for open 4f shells, so it melted Y in place of Dy, and only the DFT relaxation tells the two apart. There Dy is trivalent, with its 4f electrons held in the core, so their levels are left out of the gap.", "check_against_measurements": "This method missed its check: for six elements, differences between mean shifts were 0.32 V off, where 0.25 was allowed and predicting no change gives 0.44. That supports a large change's direction, and not its size. The other quantities are unchecked. Measured with Dy alone, in other stacks: about −0.25 V from a 1 nm cap, of which an unknown share reached the interface (Van Elshocht et al., Journal of Vacuum Science and Technology B 27, 209, 2009).", "limits": "There is no silicon channel, gate metal or fixed charge, and the layer was put at the interface by hand. The potentials have no explicit long-range electrostatics. PET-MAD's energies favour large dipoles more than r²SCAN's do, so it probably exaggerates differences between layers. The slab's free faces can set its gap. The melt's height is fixed by an assumed volume for each oxide, which the added thickness mostly repeats.", "note": "This is one small glass. Its step scatters from glass to glass by 0.6 to 1.2 V, depending on the layer, so only the mean of many is a prediction. A state's shares are as our DFT code divides it among the atoms, and another division would give other shares.", "caution": "Some of these results are doubtful; see the notes after them.", "zero_of_the_shifts": "The blank only adds HfO₂ to HfO₂, which should shift nothing, yet its vacuum step lies 0.26 ± 0.05 V from that of the stack with no layer, for an unknown cause. So the zero of these shifts is unsure by about that much, and those from the blank were mostly more negative than the measured ones. This layer's mean shift is negative from the blank and positive from the stack with no layer, so the calculation doesn't show which way it moves a threshold.", "threshold_shift_of_all_cells_V": {"mean": -0.116, "standard_error": 0.074, "cells": 128, "mean_from_the_stack_with_no_layer": 0.149}, "r2SCAN": {"vacuum_step_hafnia_less_silica_eV": -0.859, "slab_gap_eV": 3.883, "highest_filled_state_shares": {"O": 0.95, "Si": 0.0, "Hf": 0.04, "Dy": 0.0, "Ta": 0.0}, "lowest_empty_state_shares": {"O": 0.34, "Si": 0.0, "Hf": 0.09, "Dy": 0.01, "Ta": 0.56}, "threshold_shift_V": -0.836, "largest_force_left_eV_per_angstrom": 0.286, "dopants": {"Dy": {"effective_coordination_number": 4.26, "oxygen_bond_angstrom": 2.189, "share_of_its_oxygens_on_Si": 0.28, "share_of_its_oxygens_on_Hf": 0.56}, "Ta": {"effective_coordination_number": 4.85, "oxygen_bond_angstrom": 1.93, "share_of_its_oxygens_on_Si": 0.0, "share_of_its_oxygens_on_Hf": 0.79}}, "Si_O_Si_bridges": 46, "oxygens_on_one_Si": 4, "O_O_bonds": 0}, "structure_from_the_learned_potentials": {"cell_angstrom": [10.5, 10.5, 30.0], "elements": "O O O O O Si Si O O O O O O O Si O O Si O O O Si Si Si Si O O Si O O O Si O Si O O O O O O O Si O O O Si O Si O O Si Si O O Si O Si O O Si Si O O O Si O Si O O Si O Si O O O O Hf Hf O Hf Hf O O O O O O O O Hf O O Hf Hf O Hf O Hf Hf O O O Hf O Hf Hf O Hf O Hf O O O O Hf O Hf Hf O Hf O Hf O Hf O O O O O O O O O O O O O O O Hf Hf Hf O O Dy O Ta O O O Dy O O O O O Ta Dy O O Dy O Ta O O Ta O O", "tags": "000100001100000111100001011101001111100100100110101111101101001110011110211212212211111222212122211111211222112122121222111211122212112221212112111111111111111111111111", "positions_angstrom": [[8.595, 2.858, 5.445], [7.49, 2.323, 7.755], [4.572, 2.184, 8.039], [4.513, 6.26, 12.116], [8.938, 7.068, 8.696], [7.246, 3.088, 6.346], [4.482, 1.883, 6.45], [7.182, 4.684, 6.628], [7.827, 3.088, 11.895], [4.828, 0.125, 9.665], [0.291, 10.341, 8.109], [3.583, 8.041, 5.993], [9.866, 8.601, 6.403], [5.073, 6.066, 6.557], [10.054, 2.414, 6.047], [9.96, 4.698, 11.778], [1.869, 5.476, 12.236], [4.678, 1.736, 9.565], [3.34, 2.152, 10.372], [5.875, 2.416, 5.766], [7.478, 7.368, 6.595], [3.532, 6.531, 6.597], [8.811, 2.454, 8.677], [4.422, 7.903, 12.048], [6.568, 6.095, 7.132], [8.783, 3.793, 9.561], [2.38, 10.289, 10.591], [4.077, 2.364, 13.466], [2.935, 6.519, 8.118], [3.379, 4.884, 10.204], [10.207, 0.818, 5.709], [3.209, 9.513, 6.581], [3.484, 5.555, 16.086], [10.074, 8.918, 12.001], [0.52, 9.735, 12.966], [3.049, 1.203, 12.832], [8.969, 1.149, 9.589], [2.65, 5.409, 5.783], [6.499, 6.269, 8.753], [5.975, 2.374, 10.297], [4.184, 0.282, 6.205], [2.167, 3.931, 6.324], [0.97, 5.783, 9.801], [8.343, 9.506, 8.222], [10.048, 2.59, 7.657], [7.642, 6.872, 9.729], [10.224, 4.328, 19.077], [9.527, 10.202, 9.119], [7.827, 5.77, 10.92], [0.786, 3.398, 5.621], [3.426, 5.094, 11.822], [2.333, 1.264, 11.312], [9.958, 9.429, 10.448], [4.127, 8.267, 10.474], [0.574, 5.926, 11.367], [2.064, 4.099, 7.959], [3.576, 9.586, 9.718], [3.253, 8.378, 12.962], [1.741, 9.798, 5.985], [8.505, 4.308, 11.043], [8.673, 8.107, 7.427], [3.147, 9.31, 8.183], [10.486, 7.324, 11.813], [5.838, 8.658, 12.575], [7.163, 9.202, 11.758], [3.262, 2.797, 5.92], [2.335, 5.307, 9.029], [7.199, 8.284, 10.403], [7.084, 0.344, 11.623], [6.645, 1.918, 11.703], [8.525, 8.907, 12.563], [0.245, 10.005, 6.519], [3.951, 2.711, 24.488], [4.745, 5.0, 18.66], [2.226, 4.384, 18.909], [1.509, 2.71, 24.549], [9.036, 0.813, 20.411], [2.659, 4.46, 24.123], [9.159, 7.96, 22.535], [6.298, 9.652, 19.224], [0.07, 6.209, 23.025], [9.2, 9.715, 24.485], [5.08, 6.131, 20.928], [10.358, 6.36, 20.788], [0.111, 0.912, 18.96], [4.992, 7.974, 19.089], [6.931, 0.919, 15.07], [9.199, 2.714, 24.487], [6.758, 2.712, 24.542], [2.658, 0.96, 24.122], [6.438, 0.962, 22.724], [7.236, 4.411, 19.128], [7.905, 4.461, 24.116], [3.545, 8.025, 20.422], [1.509, 9.708, 24.548], [0.072, 2.712, 23.019], [9.161, 0.968, 22.531], [1.076, 6.032, 19.22], [1.106, 2.725, 19.4], [0.423, 6.166, 17.206], [6.621, 6.088, 17.136], [2.757, 1.594, 18.684], [2.658, 7.958, 24.125], [7.703, 0.675, 18.841], [6.701, 2.448, 18.829], [5.32, 6.212, 23.015], [6.434, 4.462, 22.725], [7.905, 7.961, 24.117], [10.36, 9.633, 20.86], [5.232, 4.718, 16.63], [3.911, 0.962, 22.537], [7.856, 6.275, 20.634], [6.758, 6.212, 24.54], [3.951, 9.714, 24.494], [6.301, 6.272, 19.244], [3.91, 7.966, 22.538], [8.972, 8.037, 20.412], [7.908, 0.962, 24.114], [1.187, 0.961, 22.733], [0.074, 9.709, 23.018], [5.124, 0.918, 19.023], [8.777, 4.387, 20.459], [5.04, 2.741, 20.726], [5.321, 2.712, 23.016], [3.835, 2.38, 15.037], [2.579, 6.182, 20.666], [10.333, 2.612, 20.95], [1.185, 4.462, 22.737], [1.511, 6.209, 24.555], [3.954, 6.212, 24.491], [2.035, 7.882, 18.962], [6.759, 9.712, 24.543], [10.053, 8.444, 18.55], [4.944, 9.821, 20.897], [9.156, 4.468, 22.532], [3.907, 4.466, 22.535], [9.2, 6.211, 24.496], [7.883, 2.532, 20.57], [1.186, 7.956, 22.736], [6.185, 9.628, 15.332], [5.32, 9.713, 23.019], [3.749, 4.507, 20.377], [8.075, 2.697, 17.238], [6.436, 7.963, 22.726], [2.194, 9.453, 14.348], [5.379, 2.802, 17.26], [1.085, 9.65, 18.725], [0.955, 2.011, 11.556], [1.797, 10.025, 17.082], [0.994, 4.555, 14.764], [4.04, 1.001, 16.858], [6.522, 4.09, 15.134], [4.196, 9.994, 15.176], [9.186, 2.724, 14.472], [1.424, 7.507, 14.957], [5.85, 9.899, 17.206], [1.66, 5.918, 15.778], [0.356, 3.179, 13.261], [3.684, 3.795, 12.744], [7.563, 7.969, 18.771], [8.559, 7.253, 16.939], [2.536, 2.669, 20.868], [3.748, 1.132, 20.369], [5.595, 2.055, 12.923], [7.667, 8.346, 15.484], [7.635, 2.62, 15.466], [2.553, 9.974, 20.151], [7.758, 9.631, 20.755]]}, "structure_after_r2SCAN": {"cell_angstrom": [10.5, 10.5, 30.0], "elements": "O O O O O Si Si O O O O O O O Si O O Si O O O Si Si Si Si O O Si O O O Si O Si O O O O O O O Si O O O Si O Si O O Si Si O O Si O Si O O Si Si O O O Si O Si O O Si O Si O O O O Hf Hf O Hf Hf O O O O O O O O Hf O O Hf Hf O Hf O Hf Hf O O O Hf O Hf Hf O Hf O Hf O O O O Hf O Hf Hf O Hf O Hf O Hf O O O O O O O O O O O O O O O Hf Hf Hf O O Dy O Ta O O O Dy O O O O O Ta Dy O O Dy O Ta O O Ta O O", "tags": "000100001100000111100001011101001111100100100110101111101101001110011110211212212211111222212122211111211222112122121222111211122212112221212112111111111111111111111111", "positions_angstrom": [[8.595, 2.858, 5.445], [7.49, 2.323, 7.755], [4.572, 2.184, 8.039], [4.639, 6.217, 12.032], [8.938, 7.068, 8.696], [7.246, 3.088, 6.346], [4.482, 1.883, 6.45], [7.182, 4.684, 6.628], [7.965, 2.997, 11.87], [4.919, 0.097, 9.604], [0.291, 10.341, 8.109], [3.583, 8.041, 5.993], [9.866, 8.601, 6.403], [5.073, 6.066, 6.557], [10.054, 2.414, 6.047], [10.018, 4.611, 11.769], [1.986, 5.487, 12.202], [4.753, 1.709, 9.547], [3.425, 2.108, 10.367], [5.875, 2.416, 5.766], [7.478, 7.368, 6.595], [3.532, 6.531, 6.597], [8.811, 2.454, 8.677], [4.43, 7.836, 11.969], [6.568, 6.095, 7.132], [8.792, 3.808, 9.533], [2.515, 10.215, 10.625], [4.132, 2.362, 13.387], [2.935, 6.519, 8.118], [3.422, 4.862, 10.152], [10.207, 0.818, 5.709], [3.209, 9.513, 6.581], [3.448, 5.087, 15.805], [10.059, 8.831, 11.979], [0.494, 9.627, 12.98], [3.004, 1.313, 12.805], [8.972, 1.151, 9.592], [2.65, 5.409, 5.783], [6.499, 6.269, 8.753], [6.07, 2.343, 10.26], [4.184, 0.282, 6.205], [2.167, 3.931, 6.324], [0.977, 5.743, 9.815], [8.343, 9.506, 8.222], [10.048, 2.59, 7.657], [7.651, 6.846, 9.728], [10.186, 3.614, 18.776], [9.527, 10.202, 9.119], [7.862, 5.748, 10.923], [0.786, 3.398, 5.621], [3.516, 5.072, 11.765], [2.392, 1.213, 11.266], [9.942, 9.404, 10.447], [4.24, 8.224, 10.395], [0.634, 5.852, 11.4], [2.064, 4.099, 7.959], [3.668, 9.557, 9.689], [3.193, 8.211, 12.827], [1.741, 9.798, 5.985], [8.56, 4.299, 11.028], [8.673, 8.107, 7.427], [3.147, 9.31, 8.183], [10.479, 7.244, 11.795], [5.822, 8.623, 12.582], [7.173, 9.153, 11.754], [3.262, 2.797, 5.92], [2.335, 5.307, 9.029], [7.181, 8.242, 10.404], [7.148, 0.28, 11.581], [6.719, 1.852, 11.665], [8.518, 8.812, 12.557], [0.245, 10.005, 6.519], [3.903, 1.983, 24.2], [4.707, 4.182, 18.347], [2.184, 3.644, 18.639], [1.461, 1.982, 24.26], [8.979, 0.098, 20.141], [2.611, 3.731, 23.835], [9.111, 7.231, 22.246], [6.212, 8.939, 18.941], [0.022, 5.481, 22.736], [9.152, 8.986, 24.196], [5.014, 5.386, 20.631], [10.286, 5.605, 20.492], [0.039, 0.179, 18.692], [4.9, 7.243, 18.819], [6.721, 0.288, 14.919], [9.151, 1.986, 24.198], [6.71, 1.983, 24.253], [2.61, 0.231, 23.834], [6.391, 0.234, 22.435], [7.214, 3.727, 18.88], [7.857, 3.733, 23.827], [3.469, 7.303, 20.144], [1.461, 8.98, 24.259], [0.024, 1.983, 22.73], [9.113, 0.24, 22.242], [1.033, 5.292, 18.92], [1.037, 1.995, 19.092], [0.492, 5.419, 16.893], [6.49, 5.434, 16.869], [2.701, 0.88, 18.366], [2.61, 7.23, 23.836], [7.617, -0.038, 18.61], [6.668, 1.769, 18.682], [5.272, 5.484, 22.726], [6.386, 3.734, 22.436], [7.857, 7.232, 23.828], [10.309, 8.894, 20.555], [5.129, 4.016, 16.299], [3.863, 0.234, 22.248], [7.775, 5.587, 20.359], [6.71, 5.484, 24.252], [3.904, 8.986, 24.206], [6.223, 5.546, 18.956], [3.862, 7.237, 22.249], [8.888, 7.307, 20.129], [7.86, 0.234, 23.826], [1.139, 0.232, 22.444], [0.026, 8.981, 22.729], [5.07, 0.261, 18.763], [8.762, 3.722, 20.178], [5.008, 2.029, 20.456], [5.273, 1.983, 22.727], [4.038, 2.394, 14.987], [2.522, 5.452, 20.364], [10.309, 1.896, 20.658], [1.137, 3.734, 22.449], [1.463, 5.481, 24.266], [3.906, 5.484, 24.202], [1.959, 7.171, 18.71], [6.711, 8.984, 24.254], [9.953, 7.661, 18.269], [4.87, 9.11, 20.6], [9.108, 3.739, 22.243], [3.859, 3.737, 22.246], [9.152, 5.482, 24.207], [7.875, 1.842, 20.347], [1.139, 7.228, 22.447], [5.98, 9.012, 15.051], [5.272, 8.984, 22.73], [3.698, 3.772, 20.094], [8.174, 1.975, 17.145], [6.388, 7.234, 22.437], [1.994, 8.917, 14.406], [5.608, 2.101, 16.937], [0.95, 8.888, 18.475], [0.928, 1.799, 11.313], [1.546, 9.229, 16.787], [0.991, 3.869, 14.39], [4.114, 0.506, 16.652], [6.664, 3.556, 15.006], [4.002, 9.613, 15.002], [9.015, 1.883, 14.366], [1.279, 6.89, 14.66], [5.683, 9.203, 16.958], [1.628, 5.275, 15.408], [-0.045, 2.628, 13.029], [3.886, 3.816, 12.686], [7.46, 7.271, 18.482], [8.358, 6.58, 16.607], [2.487, 1.915, 20.574], [3.666, 0.399, 20.089], [5.631, 1.94, 12.839], [7.449, 7.708, 15.199], [7.518, 1.941, 15.444], [2.478, 9.273, 19.862], [7.694, 8.9, 20.479]]}, "notes_on_the_results": {"known_limit": "Where our DFT code holds a lanthanide's 4f shell in the core, it uses pslibrary's PAW files with an added f projector. That projector was set by agreement with VASP, so a repeat in VASP isn't wholly independent. "}, "run_times": ["melt and quench of 2 cells with the learned potential PET-MAD, 64 runs (168 atoms): 2,017 to 6,355 s each on 4 vCPUs (AMD EPYC, Intel Xeon).", "r²SCAN relaxation in our DFT code, 128 runs (168 atoms): 111 to 1,017 s each on 16 vCPUs (AMD EPYC, Intel Xeon).", "HSE06 single point in our DFT code, 4 runs (168 atoms): 610 to 1,222 s each on 16 vCPUs (AMD EPYC, Intel Xeon)."]}